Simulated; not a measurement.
{"material": "amorphous La₀.₆Be₀.₄O₁.₃ on GaSb", "family": "amorphous insulators on silicon, germanium and other cubic channels", "design": {"channel": "GaSb", "host": "La", "guest": "Be", "share": 0.4, "nitrogen": 0}, "what": "one periodic stack of amorphous La₀.₆Be₀.₄O₁.₃ and GaSb(001), with two interfaces", "formula": "Be28Ga48La42O103Sb40", "method": "A stack is periodic, with two abrupt interfaces on GaSb(001), and has no native oxide, interlayer, hydrogen or fixed charge. Both of the channel's faces end in Ga. The insulator has just enough extra anions to take the electrons of the faces' cut bonds. The insulator was melted and quenched between the faces by the learned potential PET-MAD, with every mass set to 25 u, under restraints that keep the channel whole, its back bonds free of anions, the anions apart and the film unpolarised. Then r²SCAN relaxed it for up to about eight steps at one k-point, with the channel's inner planes held, and lined up the two sides by the potentials at their atoms. The insulator's edges are medians over 6 cells of the glass alone, which PET-MAD quenched and r²SCAN relaxed. They are from PBE0 with 1/ε∞ of exact exchange, in one snapshot of PET-MAD's zero-point and 300 K vibrations. The channel's edges are HSE06's at r²SCAN's lattice, with the valence edge raised as spin–orbit coupling raises r²SCAN's. The code is our DFT code, but for the channel's lattice and spin–orbit shift and the glass's ε∞, which are VASP's.", "check_against_measurements": {"summary": "This method failed its check, against internal photoemission from one group on 12 channels and photoemission from seven groups on silicon. Between channels, a change in the insulator's conduction edge over the channel's valence edge was 0.68 eV off (root mean square), where 0.5 was allowed and predicting no change gives 0.70. A change of insulator was 0.69 eV off for electrons, against 0.64, and 0.87 for holes, against 0.92. Without silica, both were about twice as far off as predicting no change. Against internal photoemission, the conduction edges of insulators other than silica lay 0.5 eV too low on silicon, on average, and 0.5 eV too high on germanium. Barriers for holes were 0.7 eV too high on average, and Al₂O₃'s and HfO₂'s on silicon 0.9 to 2.3 eV too high. Nine of the alloy channels weren't compared, SiGe among them. The channel's gap, which the barrier for electrons subtracts, is unchecked, as are the density, the permittivity and the bonds.", "properties": {}}, "caveats": ["The potential feels no long-range field, and it sets where the ions near the interface end up, and so the interface's dipole. Melting eight pairs again in r²SCAN moved their mean barriers by up to 0.7 eV, and the standard errors leave that out.", "A stack has a gap if r²SCAN gives it over 0.3 eV at its one k-point. The others are averaged in, and the mean is unsound if they are the majority.", "By our own rule, a cell is partly crystallised if its cations' strongest Bragg peak is over half a perfect crystal's. Glassy ones have 0.15 to 0.4 of it, and some lie between.", "The hybrid's gaps of these glasses can miss those of real films by about 2 eV either way. Silica's is 9.9 eV against a measured 8.9 (Afanas'ev and Stesmans, 2000)."], "this_stack": {"electron_barrier_ev": 2.642, "hole_barrier_ev": 2.587, "r2scan_gap_at_one_k_point_ev": 1.19}, "mean_of_all_stacks": {"electron_barrier_ev": 2.536, "hole_barrier_ev": 2.693, "percent_with_a_gap": 80.0}, "partly_crystallised": false, "strongest_bragg_peak_of_the_cations": 0.098, "mean_atom_of_the_channel_faces": {"bonds_to_insulator_anions": 2.0, "bonds_to_insulator_cations": 0.0, "bonds_along_the_face": 0.0, "share_with_under_four_bonds": 0.0}, "largest_force_left_ev_angstrom": 0.066, "quench_ps": 14.7, "structure_from_learned_potential": {"lattice_angstrom": [[12.272, 0.0, 0.0], [0.0, 12.272, 0.0], [0.0, 0.0, 33.201]], "sites_fractional": [["Ga", 0.9702, 0.9675, 0.4609], ["Ga", 0.2726, 0.2662, 0.4632], ["Ga", 0.0205, 0.5303, 0.4671], ["Ga", 0.2133, 0.7178, 0.4579], ["Ga", 0.5162, 0.018, 0.4619], ["Ga", 0.7234, 0.2192, 0.4672], ["Ga", 0.479, 0.4583, 0.4667], ["Ga", 0.7691, 0.7599, 0.4583], ["Sb", 0.1276, 0.3806, 0.4203], ["Sb", 0.3779, 0.1277, 0.4154], ["Sb", 0.1234, 0.8751, 0.4147], ["Sb", 0.3746, 0.6125, 0.4201], ["Sb", 0.625, 0.3665, 0.4185], ["Sb", 0.8698, 0.1213, 0.419], ["Sb", 0.6238, 0.8738, 0.4173], ["Sb", 0.879, 0.6198, 0.4152], ["Ga", 0.0011, 0.253, 0.3726], ["Ga", 0.2522, 0.0013, 0.3697], ["Ga", 0.9985, 0.7486, 0.3688], ["Ga", 0.249, 0.4978, 0.3703], ["Ga", 0.5016, 0.25, 0.3691], ["Ga", 0.7487, 0.9985, 0.3701], ["Ga", 0.4949, 0.7465, 0.3717], ["Ga", 0.7486, 0.4959, 0.3707], ["Sb", 0.125, 0.125, 0.3234], ["Sb", 0.375, 0.375, 0.3234], ["Sb", 0.125, 0.625, 0.3234], ["Sb", 0.375, 0.875, 0.3234], ["Sb", 0.625, 0.125, 0.3234], ["Sb", 0.875, 0.375, 0.3234], ["Sb", 0.625, 0.625, 0.3234], ["Sb", 0.875, 0.875, 0.3234], ["Ga", 0.0, 0.0, 0.2772], ["Ga", 0.25, 0.25, 0.2772], ["Ga", 0.0, 0.5, 0.2772], ["Ga", 0.25, 0.75, 0.2772], ["Ga", 0.5, 0.0, 0.2772], ["Ga", 0.75, 0.25, 0.2772], ["Ga", 0.5, 0.5, 0.2772], ["Ga", 0.75, 0.75, 0.2772], ["Sb", 0.125, 0.375, 0.231], ["Sb", 0.375, 0.125, 0.231], ["Sb", 0.125, 0.875, 0.231], ["Sb", 0.375, 0.625, 0.231], ["Sb", 0.625, 0.375, 0.231], ["Sb", 0.875, 0.125, 0.231], ["Sb", 0.625, 0.875, 0.231], ["Sb", 0.875, 0.625, 0.231], ["Ga", 0.0, 0.25, 0.1848], ["Ga", 0.25, 0.0, 0.1848], ["Ga", 0.0, 0.75, 0.1848], ["Ga", 0.25, 0.5, 0.1848], ["Ga", 0.5, 0.25, 0.1848], ["Ga", 0.75, 0.0, 0.1848], ["Ga", 0.5, 0.75, 0.1848], ["Ga", 0.75, 0.5, 0.1848], ["Sb", 0.125, 0.125, 0.1386], ["Sb", 0.375, 0.375, 0.1386], ["Sb", 0.125, 0.625, 0.1386], ["Sb", 0.375, 0.875, 0.1386], ["Sb", 0.625, 0.125, 0.1386], ["Sb", 0.875, 0.375, 0.1386], ["Sb", 0.625, 0.625, 0.1386], ["Sb", 0.875, 0.875, 0.1386], ["Ga", 0.999, 0.9999, 0.0921], ["Ga", 0.2535, 0.2486, 0.089], ["Ga", 0.0016, 0.5011, 0.0915], ["Ga", 0.2508, 0.7504, 0.0948], ["Ga", 0.491, 0.0104, 0.0917], ["Ga", 0.7505, 0.2473, 0.0929], ["Ga", 0.5032, 0.4974, 0.0926], ["Ga", 0.749, 0.7515, 0.091], ["Sb", 0.1415, 0.3941, 0.044], ["Sb", 0.373, 0.1261, 0.0355], ["Sb", 0.1336, 0.8782, 0.0483], ["Sb", 0.3823, 0.6344, 0.0499], ["Sb", 0.628, 0.3693, 0.0459], ["Sb", 0.8707, 0.1224, 0.0441], ["Sb", 0.6227, 0.8916, 0.048], ["Sb", 0.8752, 0.6224, 0.0434], ["Ga", 0.0055, 0.2615, 0.0084], ["Ga", 0.2742, 0.9563, 0.9923], ["Ga", 0.0228, 0.7414, 0.0033], ["Ga", 0.2453, 0.557, 0.9971], ["Ga", 0.5187, 0.2495, 0.9911], ["Ga", 0.7069, 0.0341, 0.996], ["Ga", 0.4867, 0.778, 0.004], ["Ga", 0.7887, 0.4541, 0.0019], ["Be", 0.5185, 0.5758, 0.6368], ["La", 0.9537, 0.9925, 0.6759], ["O", 0.1981, 0.3326, 0.5667], ["O", 0.5488, 0.2699, 0.5526], ["La", 0.4077, 0.7289, 0.7048], ["O", 0.8665, 0.5915, 0.8289], ["La", 0.6882, 0.7108, 0.8416], ["O", 0.5696, 0.4641, 0.8747], ["O", 0.0151, 0.1684, 0.7325], ["O", 0.4829, 0.9107, 0.6983], ["O", 0.5319, 0.7042, 0.6167], ["Be", 0.8099, 0.3976, 0.7185], ["Be", 0.3901, 0.8121, 0.5099], ["La", 0.5538, 0.0196, 0.9075], ["O", 0.7975, 0.4578, 0.7579], ["O", 0.1912, 0.948, 0.9443], ["O", 0.3706, 0.3648, 0.4865], ["O", 0.9585, 0.4539, 0.5089], ["La", 0.6884, 0.0724, 0.5972], ["O", 0.0965, 0.6746, 0.7836], ["O", 0.9054, 0.3609, 0.9833], ["O", 0.1591, 0.1067, 0.8882], ["O", 0.3137, 0.611, 0.7955], ["O", 0.8908, 0.3686, 0.8921], ["La", 0.9024, 0.795, 0.5425], ["O", 0.002, 0.145, 0.6309], ["O", 0.0409, 0.9432, 0.7409], ["O", 0.7668, 0.2838, 0.7098], ["Be", 0.477, 0.756, 0.8699], ["O", 0.5519, 0.8568, 0.8618], ["O", 0.2062, 0.6039, 0.5627], ["Be", 0.1502, 0.2341, 0.5393], ["O", 0.9531, 0.0532, 0.7991], ["La", 0.2478, 0.2229, 0.9327], ["O", 0.4895, 0.6534, 0.8406], ["O", 0.5217, 0.0566, 0.5579], ["La", 0.0288, 0.4838, 0.9367], ["La", 0.9611, 0.1018, 0.5647], ["La", 0.9882, 0.5019, 0.7772], ["O", 0.2327, 0.6463, 0.7205], ["La", 0.427, 0.9817, 0.6371], ["O", 0.2195, 0.1806, 0.5033], ["O", 0.7289, 0.2624, 0.6053], ["La", 0.3905, 0.3837, 0.5598], ["La", 0.8081, 0.1727, 0.7677], ["O", 0.9109, 0.8453, 0.7967], ["Be", 0.6299, 0.7801, 0.6184], ["O", 0.7512, 0.7065, 0.5098], ["O", 0.8308, 0.9897, 0.7361], ["La", 0.5671, 0.958, 0.7927], ["O", 0.2084, 0.2522, 0.7098], ["Be", 0.7893, 0.8564, 0.6195], ["O", 0.6573, 0.2661, 0.8146], ["O", 0.3473, 0.2091, 0.7674], ["O", 0.5512, 0.483, 0.601], ["O", 0.1465, 0.1136, 0.5698], ["O", 0.3704, 0.2893, 0.6222], ["La", 0.2489, 0.7449, 0.9241], ["O", 0.5054, 0.3729, 0.7045], ["O", 0.4664, 0.5625, 0.7414], ["Be", 0.3814, 0.5025, 0.7728], ["Be", 0.1666, 0.9739, 0.8911], ["La", 0.1865, 0.2204, 0.6294], ["La", 0.2337, 0.4857, 0.6878], ["O", 0.6073, 0.1053, 0.7475], ["O", 0.4181, 0.7221, 0.9072], ["O", 0.2986, 0.4211, 0.7492], ["O", 0.0171, 0.9819, 0.5144], ["O", 0.8158, 0.8133, 0.8822], ["La", 0.5194, 0.5618, 0.9343], ["Be", 0.8377, 0.7747, 0.7682], ["O", 0.1198, 0.805, 0.5612], ["La", 0.0247, 0.2597, 0.8567], ["O", 0.6417, 0.9013, 0.6276], ["O", 0.314, 0.5567, 0.9487], ["La", 0.058, 0.7382, 0.7143], ["O", 0.3564, 0.9197, 0.5721], ["O", 0.0502, 0.3917, 0.7212], ["Be", 0.6461, 0.1532, 0.8395], ["La", 0.9706, 0.7017, 0.8663], ["La", 0.0559, 0.4757, 0.576], ["O", 0.3733, 0.8502, 0.978], ["O", 0.4275, 0.9364, 0.4993], ["O", 0.0941, 0.8463, 0.6432], ["O", 0.1027, 0.6494, 0.4903], ["O", 0.2487, 0.9167, 0.8614], ["La", 0.7907, 0.253, 0.9315], ["Be", 0.2239, 0.6761, 0.7696], ["O", 0.8466, 0.8354, 0.6603], ["O", 0.623, 0.1464, 0.9735], ["La", 0.3142, 0.0992, 0.8388], ["O", 0.8086, 0.2789, 0.5095], ["O", 0.6607, 0.1783, 0.8881], ["La", 0.247, 0.4721, 0.8512], ["O", 0.3117, 0.2882, 0.8665], ["O", 0.0821, 0.1788, 0.972], ["O", 0.6888, 0.6344, 0.9061], ["O", 0.4028, 0.1144, 0.9113], ["Be", 0.4207, 0.6775, 0.8025], ["O", 0.7096, 0.7803, 0.774], ["O", 0.8902, 0.6069, 0.9237], ["O", 0.8791, 0.6879, 0.7372], ["O", 0.0451, 0.5783, 0.678], ["La", 0.523, 0.2786, 0.7651], ["O", 0.1027, 0.4125, 0.8209], ["La", 0.2073, 0.9784, 0.5269], ["Be", 0.282, 0.2993, 0.7454], ["Be", 0.1658, 0.7007, 0.5342], ["O", 0.473, 0.3323, 0.9486], ["La", 0.8707, 0.2774, 0.6507], ["Be", 0.0455, 0.0821, 0.7663], ["O", 0.1266, 0.6142, 0.8889], ["O", 0.8427, 0.9376, 0.5846], ["O", 0.7381, 0.9694, 0.9468], ["O", 0.8712, 0.4536, 0.6826], ["O", 0.4607, 0.7374, 0.5341], ["O", 0.7184, 0.0551, 0.8226], ["Be", 0.4462, 0.9672, 0.5449], ["La", 0.5466, 0.3022, 0.6439], ["O", 0.5864, 0.7121, 0.9716], ["O", 0.59, 0.5674, 0.6785], ["O", 0.9114, 0.1291, 0.9039], ["O", 0.4418, 0.4406, 0.811], ["La", 0.8604, 0.9866, 0.8585], ["O", 0.2666, 0.7799, 0.5059], ["La", 0.1152, 0.8869, 0.8095], ["O", 0.6401, 0.5473, 0.8056], ["O", 0.0169, 0.2608, 0.5335], ["Be", 0.3553, 0.8592, 0.7792], ["O", 0.5616, 0.1118, 0.6481], ["O", 0.8541, 0.4739, 0.5937], ["O", 0.8989, 0.3043, 0.8081], ["La", 0.6698, 0.9845, 0.6965], ["Be", 0.7743, 0.5557, 0.9233], ["O", 0.6049, 0.1296, 0.4896], ["La", 0.7078, 0.3923, 0.5575], ["Be", 0.9209, 0.9517, 0.7669], ["Be", 0.5487, 0.1602, 0.532], ["O", 0.1618, 0.0728, 0.7885], ["O", 0.9823, 0.6864, 0.5975], ["La", 0.6904, 0.6067, 0.7427], ["O", 0.2383, 0.0213, 0.6599], ["O", 0.3829, 0.5783, 0.6501], ["La", 0.8561, 0.6203, 0.6424], ["O", 0.952, 0.827, 0.9665], ["O", 0.1336, 0.362, 0.9061], ["O", 0.3769, 0.9802, 0.7843], ["La", 0.496, 0.2944, 0.8784], ["O", 0.5462, 0.4911, 0.5147], ["O", 0.1242, 0.6447, 0.9795], ["Be", 0.084, 0.27, 0.7229], ["O", 0.247, 0.8171, 0.7641], ["O", 0.3075, 0.821, 0.6505], ["O", 0.7278, 0.4648, 0.951], ["Be", 0.9308, 0.3293, 0.5122], ["O", 0.8747, 0.8589, 0.4746], ["Be", 0.5096, 0.4978, 0.7053], ["Be", 0.2075, 0.8988, 0.6505], ["Be", 0.5306, 0.5193, 0.8321], ["La", 0.6073, 0.6455, 0.549], ["La", 0.7675, 0.7768, 0.9493], ["La", 0.2698, 0.0603, 0.7324], ["La", 0.7642, 0.4196, 0.834], ["Be", 0.0708, 0.7768, 0.6041], ["O", 0.7935, 0.0824, 0.6556], ["La", 0.008, 0.0115, 0.9489], ["O", 0.452, 0.781, 0.7785], ["O", 0.0646, 0.3847, 0.6413], ["O", 0.7407, 0.7402, 0.5988], ["O", 0.0426, 0.9158, 0.8824], ["Be", 0.0057, 0.4539, 0.6812], ["O", 0.5154, 0.1081, 0.8378], ["La", 0.3387, 0.7136, 0.5938]]}, "structure_after_r2scan": {"lattice_angstrom": [[12.272, 0.0, 0.0], [0.0, 12.272, 0.0], [0.0, 0.0, 33.201]], "sites_fractional": [["Ga", 0.9671, 0.9678, 0.4586], ["Ga", 0.2701, 0.2688, 0.461], ["Ga", 0.017, 0.5314, 0.4654], ["Ga", 0.2098, 0.7195, 0.4555], ["Ga", 0.5133, 0.0243, 0.4602], ["Ga", 0.7194, 0.2216, 0.466], ["Ga", 0.4741, 0.461, 0.4643], ["Ga", 0.7671, 0.7604, 0.4548], ["Sb", 0.1251, 0.383, 0.4193], ["Sb", 0.3768, 0.1315, 0.4136], ["Sb", 0.1204, 0.8763, 0.4128], ["Sb", 0.3707, 0.6142, 0.4186], ["Sb", 0.6226, 0.3684, 0.4177], ["Sb", 0.8664, 0.123, 0.4184], ["Sb", 0.6202, 0.8766, 0.4167], ["Sb", 0.8775, 0.6198, 0.4132], ["Ga", 0.9996, 0.2533, 0.3726], ["Ga", 0.2524, 0.0016, 0.3691], ["Ga", 0.9974, 0.748, 0.3677], ["Ga", 0.248, 0.4974, 0.3694], ["Ga", 0.5025, 0.2512, 0.3681], ["Ga", 0.7479, 0.9981, 0.3697], ["Ga", 0.4936, 0.7467, 0.3714], ["Ga", 0.7472, 0.4948, 0.3699], ["Sb", 0.125, 0.125, 0.3234], ["Sb", 0.375, 0.375, 0.3234], ["Sb", 0.125, 0.625, 0.3234], ["Sb", 0.375, 0.875, 0.3234], ["Sb", 0.625, 0.125, 0.3234], ["Sb", 0.875, 0.375, 0.3234], ["Sb", 0.625, 0.625, 0.3234], ["Sb", 0.875, 0.875, 0.3234], ["Ga", 0.0, 0.0, 0.2772], ["Ga", 0.25, 0.25, 0.2772], ["Ga", 0.0, 0.5, 0.2772], ["Ga", 0.25, 0.75, 0.2772], ["Ga", 0.5, 0.0, 0.2772], ["Ga", 0.75, 0.25, 0.2772], ["Ga", 0.5, 0.5, 0.2772], ["Ga", 0.75, 0.75, 0.2772], ["Sb", 0.125, 0.375, 0.231], ["Sb", 0.375, 0.125, 0.231], ["Sb", 0.125, 0.875, 0.231], ["Sb", 0.375, 0.625, 0.231], ["Sb", 0.625, 0.375, 0.231], ["Sb", 0.875, 0.125, 0.231], ["Sb", 0.625, 0.875, 0.231], ["Sb", 0.875, 0.625, 0.231], ["Ga", 0.0, 0.25, 0.1848], ["Ga", 0.25, 0.0, 0.1848], ["Ga", 0.0, 0.75, 0.1848], ["Ga", 0.25, 0.5, 0.1848], ["Ga", 0.5, 0.25, 0.1848], ["Ga", 0.75, 0.0, 0.1848], ["Ga", 0.5, 0.75, 0.1848], ["Ga", 0.75, 0.5, 0.1848], ["Sb", 0.125, 0.125, 0.1386], ["Sb", 0.375, 0.375, 0.1386], ["Sb", 0.125, 0.625, 0.1386], ["Sb", 0.375, 0.875, 0.1386], ["Sb", 0.625, 0.125, 0.1386], ["Sb", 0.875, 0.375, 0.1386], ["Sb", 0.625, 0.625, 0.1386], ["Sb", 0.875, 0.875, 0.1386], ["Ga", 0.9995, 0.9991, 0.092], ["Ga", 0.2544, 0.2475, 0.0893], ["Ga", 0.002, 0.5004, 0.0916], ["Ga", 0.251, 0.7498, 0.0955], ["Ga", 0.4914, 0.0102, 0.0927], ["Ga", 0.7506, 0.2467, 0.0923], ["Ga", 0.5048, 0.4956, 0.0929], ["Ga", 0.7516, 0.7489, 0.0913], ["Sb", 0.1418, 0.3913, 0.0448], ["Sb", 0.3731, 0.121, 0.0374], ["Sb", 0.1314, 0.8729, 0.0491], ["Sb", 0.384, 0.6335, 0.0518], ["Sb", 0.6261, 0.3681, 0.0455], ["Sb", 0.8713, 0.12, 0.0439], ["Sb", 0.6259, 0.8916, 0.0506], ["Sb", 0.8739, 0.6188, 0.043], ["Ga", 0.0079, 0.2575, 0.0083], ["Ga", 0.2796, 0.9472, 0.9959], ["Ga", 0.0215, 0.7379, 0.0027], ["Ga", 0.2447, 0.5563, 0.9998], ["Ga", 0.5164, 0.2438, 0.9926], ["Ga", 0.7034, 0.0328, 0.997], ["Ga", 0.494, 0.7751, 0.0071], ["Ga", 0.7885, 0.4486, 0.001], ["Be", 0.5177, 0.5883, 0.6319], ["La", 0.9513, 0.9962, 0.6706], ["O", 0.194, 0.3354, 0.5618], ["O", 0.5334, 0.2796, 0.5504], ["La", 0.4158, 0.7307, 0.698], ["O", 0.8787, 0.5935, 0.829], ["La", 0.6885, 0.7095, 0.8414], ["O", 0.5342, 0.4742, 0.8757], ["O", 0.0416, 0.1775, 0.7328], ["O", 0.4926, 0.9096, 0.6919], ["O", 0.5253, 0.7182, 0.6124], ["Be", 0.8305, 0.3996, 0.7179], ["Be", 0.3863, 0.8192, 0.505], ["La", 0.5584, 0.0132, 0.9046], ["O", 0.8124, 0.4559, 0.7584], ["O", 0.2002, 0.9396, 0.9487], ["O", 0.3647, 0.3698, 0.4839], ["O", 0.9506, 0.4564, 0.5064], ["La", 0.6808, 0.0846, 0.5922], ["O", 0.1058, 0.6825, 0.7779], ["O", 0.9065, 0.3574, 0.9839], ["O", 0.159, 0.099, 0.887], ["O", 0.3186, 0.6163, 0.7881], ["O", 0.9017, 0.3637, 0.8933], ["La", 0.8959, 0.8004, 0.5396], ["O", 0.9993, 0.1529, 0.6278], ["O", 0.0427, 0.9344, 0.7335], ["O", 0.8005, 0.282, 0.7086], ["Be", 0.473, 0.7543, 0.8646], ["O", 0.5484, 0.8575, 0.8584], ["O", 0.2074, 0.601, 0.5588], ["Be", 0.1448, 0.2356, 0.5354], ["O", 0.9545, 0.058, 0.7941], ["La", 0.2567, 0.2163, 0.9318], ["O", 0.4906, 0.6594, 0.833], ["O", 0.5104, 0.0654, 0.5549], ["La", 0.033, 0.4776, 0.9366], ["La", 0.9554, 0.1062, 0.5615], ["La", 0.0009, 0.5153, 0.7762], ["O", 0.2349, 0.6444, 0.7137], ["La", 0.4253, 0.9841, 0.634], ["O", 0.2142, 0.1811, 0.4995], ["O", 0.7145, 0.2738, 0.6027], ["La", 0.3775, 0.4007, 0.5572], ["La", 0.8072, 0.1759, 0.7667], ["O", 0.9159, 0.8526, 0.7923], ["Be", 0.6259, 0.7898, 0.6137], ["O", 0.7503, 0.7064, 0.5061], ["O", 0.8343, 0.9976, 0.7309], ["La", 0.5662, 0.962, 0.7893], ["O", 0.2123, 0.2695, 0.7011], ["Be", 0.7804, 0.8679, 0.6146], ["O", 0.6605, 0.2702, 0.814], ["O", 0.3473, 0.2159, 0.759], ["O", 0.556, 0.4964, 0.5975], ["O", 0.1409, 0.1168, 0.5658], ["O", 0.3575, 0.3229, 0.6226], ["La", 0.2537, 0.7426, 0.9261], ["O", 0.5422, 0.3854, 0.7035], ["O", 0.4812, 0.5715, 0.7403], ["Be", 0.3864, 0.5091, 0.7673], ["Be", 0.1614, 0.9718, 0.8794], ["La", 0.1812, 0.2253, 0.625], ["La", 0.2371, 0.4867, 0.6779], ["O", 0.6138, 0.1138, 0.7455], ["O", 0.4189, 0.715, 0.9028], ["O", 0.3162, 0.4284, 0.7388], ["O", 0.0109, 0.9799, 0.5123], ["O", 0.8149, 0.8157, 0.8818], ["La", 0.5163, 0.5626, 0.9365], ["Be", 0.845, 0.7746, 0.766], ["O", 0.1236, 0.8027, 0.5584], ["La", 0.0359, 0.2612, 0.8567], ["O", 0.6423, 0.9113, 0.622], ["O", 0.319, 0.5618, 0.9525], ["La", 0.0657, 0.7417, 0.7068], ["O", 0.3494, 0.926, 0.5686], ["O", 0.0511, 0.4053, 0.7175], ["Be", 0.6469, 0.1551, 0.8379], ["La", 0.9742, 0.7041, 0.8712], ["La", 0.0488, 0.4805, 0.5732], ["O", 0.3805, 0.8438, 0.9807], ["O", 0.4195, 0.9447, 0.4959], ["O", 0.0897, 0.853, 0.6382], ["O", 0.1002, 0.6502, 0.4881], ["O", 0.2494, 0.9185, 0.8533], ["La", 0.7985, 0.2434, 0.9309], ["Be", 0.2308, 0.6777, 0.7614], ["O", 0.8428, 0.8435, 0.6546], ["O", 0.6276, 0.1502, 0.975], ["La", 0.3184, 0.0982, 0.835], ["O", 0.803, 0.2795, 0.5084], ["O", 0.6633, 0.1787, 0.8872], ["La", 0.2603, 0.4726, 0.8502], ["O", 0.3177, 0.2845, 0.8642], ["O", 0.0843, 0.1784, 0.9708], ["O", 0.6906, 0.6281, 0.9057], ["O", 0.4068, 0.1074, 0.9093], ["Be", 0.4276, 0.6826, 0.7936], ["O", 0.7177, 0.7722, 0.7743], ["O", 0.8903, 0.6028, 0.9264], ["O", 0.8865, 0.6889, 0.7344], ["O", 0.0443, 0.5855, 0.6675], ["La", 0.5219, 0.288, 0.7646], ["O", 0.1137, 0.4173, 0.8198], ["La", 0.202, 0.9813, 0.5234], ["Be", 0.2912, 0.3087, 0.7359], ["Be", 0.1623, 0.6986, 0.5312], ["O", 0.4572, 0.3192, 0.9504], ["La", 0.8672, 0.2906, 0.6446], ["Be", 0.0507, 0.1088, 0.7709], ["O", 0.1336, 0.6158, 0.8898], ["O", 0.8356, 0.9457, 0.5792], ["O", 0.7219, 0.9621, 0.9485], ["O", 0.8699, 0.4656, 0.6803], ["O", 0.4592, 0.7488, 0.5296], ["O", 0.7174, 0.0539, 0.8223], ["Be", 0.4376, 0.9746, 0.5414], ["La", 0.5378, 0.3143, 0.6402], ["O", 0.5915, 0.7099, 0.9736], ["O", 0.5858, 0.5896, 0.6748], ["O", 0.9143, 0.1181, 0.9021], ["O", 0.44, 0.4443, 0.806], ["La", 0.8669, 0.9835, 0.8531], ["O", 0.2649, 0.7829, 0.5022], ["La", 0.119, 0.8776, 0.8008], ["O", 0.6457, 0.5405, 0.8074], ["O", 0.0128, 0.2636, 0.5296], ["Be", 0.3585, 0.8684, 0.7689], ["O", 0.553, 0.1229, 0.6445], ["O", 0.8511, 0.4739, 0.5914], ["O", 0.9057, 0.2974, 0.8099], ["La", 0.669, 0.0012, 0.6919], ["Be", 0.7746, 0.5508, 0.9243], ["O", 0.5991, 0.1363, 0.4883], ["La", 0.6992, 0.4013, 0.5543], ["Be", 0.9283, 0.9574, 0.7604], ["Be", 0.5356, 0.1701, 0.5297], ["O", 0.1615, 0.0785, 0.7901], ["O", 0.9781, 0.6904, 0.5924], ["La", 0.6998, 0.6024, 0.7427], ["O", 0.2337, 0.0284, 0.6557], ["O", 0.3817, 0.5844, 0.6424], ["La", 0.8522, 0.6304, 0.6395], ["O", 0.9556, 0.8236, 0.9644], ["O", 0.1452, 0.3614, 0.9064], ["O", 0.3765, 0.9895, 0.7763], ["La", 0.5, 0.2926, 0.8803], ["O", 0.5393, 0.4989, 0.5117], ["O", 0.124, 0.6401, 0.9808], ["Be", 0.0918, 0.2855, 0.7186], ["O", 0.252, 0.823, 0.753], ["O", 0.3025, 0.827, 0.6468], ["O", 0.7266, 0.4567, 0.9502], ["Be", 0.9245, 0.3317, 0.5097], ["O", 0.8696, 0.8612, 0.4709], ["Be", 0.5239, 0.5089, 0.7035], ["Be", 0.2037, 0.9061, 0.6456], ["Be", 0.5255, 0.5231, 0.83], ["La", 0.6029, 0.6546, 0.5448], ["La", 0.7675, 0.7741, 0.9491], ["La", 0.2495, 0.0724, 0.7283], ["La", 0.7783, 0.4186, 0.8333], ["Be", 0.0678, 0.7795, 0.5999], ["O", 0.7904, 0.0912, 0.6484], ["La", 0.0232, 0.0066, 0.9457], ["O", 0.455, 0.7905, 0.7712], ["O", 0.0594, 0.3871, 0.6373], ["O", 0.7357, 0.7478, 0.5941], ["O", 0.0486, 0.9069, 0.8784], ["Be", 0.0048, 0.464, 0.6767], ["O", 0.5168, 0.1143, 0.8342], ["La", 0.3331, 0.7236, 0.5887]]}, "definitions": "The barrier for holes is the channel's valence edge less the insulator's, and that for electrons is the insulator's conduction edge less the channel's. By our own rule, the glass's valence edge passes over one filled level for every 20 anions, which in oxides usually puts it 0.2 to 0.7 eV under the highest, and with nitrogen can put it further. Its conduction edge passes over up to as many empty levels that are spread over fewer than ten atoms.", "run_times": ["r²SCAN and HSE06 on the channel's crystal in our DFT code (8 atoms): 64 s on 16 vCPUs (AMD EPYC).", "melt, quench and vibrations of the glass with PET-MAD, 6 runs (108 atoms): 2,262 to 2,686 s each on 4 vCPUs (AMD EPYC).", "r²SCAN relaxation of the glass in our DFT code, 6 runs (108 atoms): 210 to 685 s each on 16 vCPUs (AMD EPYC, Intel Xeon).", "levels of the glass in our DFT code, once with HSE06 and twice with dielectric-dependent PBE0, 6 runs (108 atoms): 259 to 440 s each on 16 vCPUs (AMD EPYC, Intel Xeon).", "melt and quench of the insulator on the channel with PET-MAD, 10 runs (261 atoms): 634 to 1,539 s each on 16 vCPUs (AMD EPYC, Intel Xeon).", "r²SCAN relaxation of the stack in our DFT code, 10 runs (261 atoms): 400 to 1,445 s each on 16 vCPUs (AMD EPYC, Intel Xeon)."]}